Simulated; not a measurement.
{"formula": "LaPt2Ga", "space_group": "Pnma", "property": "relaxed structure and formation energy", "method": {"name": "r²SCAN", "program": "our DFT code", "known_error": "On alloys and other crystals with few anions or none in our tests, it missed measured formation enthalpies by 0.05 eV per atom and volumes by 1.5% on average. Its competing phases and elements may have used any of our builds. Put on one zero, their energies agreed within 0.13 meV per atom in nine of ten, but about one magnetic run in fifty ended in another state."}, "notes": ["A learned potential took the relaxation's first steps, and DFT finished it. No distortion of lower symmetry was looked for, except any that an order of spins or orbitals brings, so the crystal may be unstable against one.", "The values with spin–orbit coupling rest on a further run, with no atom moved. All the others leave it out. In our tests on six compounds, our DFT code and VASP differed by 0.01 eV per atom on average in the coupling's effect on the formation energy.", "The hull is built from a list of measured and predicted phases of these elements, in the same method. Most of those were relaxed by a learned potential and then loosely by DFT, which in a few left the potential's cell as it was.", "In our tests the cohesive energies of 22 transition metals missed by 0.4 eV per atom on average, and a compound carries its elements' errors in proportion.", "The states at the Fermi level are averaged over about 0.1 eV.", "The formation energy is relative to double hcp La, fcc Pt and α-Ga."], "values": {"formation_energy_eV_per_atom": -1.107, "energy_above_hull_meV_per_atom": 14, "cohesive_energy_eV_per_atom": 5.64, "band_gap_eV": 0.0, "states_at_fermi_level_per_eV_per_atom": 0.38, "unenhanced_sommerfeld_coefficient_mJ_per_K2_per_mol_of_atoms": 0.9, "density_g_per_cm3": 12.53, "volume_Å3_per_atom": 19.84, "magnetic_order": "none", "formation_energy_with_spin_orbit_eV_per_atom": -1.073, "band_gap_with_spin_orbit_eV": 0.0, "states_at_fermi_level_with_spin_orbit_per_eV_per_atom": 0.38, "dimensions_of_bonding": 3, "is_polar": false, "nearest_neighbours_Å": {"Pt–Ga": 2.58, "La–Pt": 3.07}, "neighbours": {"La": "8 Pt at 3.07 to 3.30 Å, 3 Ga (2 at 3.18 and 1 at 3.20 Å) and 4 La (2 at 3.96 and 2 at 3.98 Å) [2 more Ga at 3.79 Å]", "Pt": "3 Ga (2 at 2.58 and 1 at 2.70 Å), 4 Pt (1 at 2.77, 1 at 2.96 and 2 at 3.26 Å) and 4 La at 3.07 to 3.30 Å", "Ga": "6 Pt (4 at 2.58 and 2 at 2.70 Å) and 3 La (2 at 3.18 and 1 at 3.20 Å)"}, "shortest_distances_of_other_pairs_Å": {"Ga–Ga": 3.97}, "lowest_mixture_of_other_formulas": [{"formula": "LaPt2Ga2", "space_group": "P4/nmm", "share_of_atoms": 0.486, "formation_energy_eV_per_atom": -1.074, "structure_is_by_analogy": true}, {"formula": "La7Pt16", "space_group": "I-42m", "share_of_atoms": 0.319, "formation_energy_eV_per_atom": -1.148, "structure_is_by_analogy": true}, {"formula": "La2Pt3Ga2", "space_group": "Cmcm", "share_of_atoms": 0.194, "formation_energy_eV_per_atom": -1.138, "structure_is_from": "Alexandria"}], "energy_above_that_mixture_meV_per_atom": 3}, "structure": {"cell": {"a": 7.57, "b": 7.048, "c": 5.949}, "sites": [["La", "4c", 0.0275, 0.25, 0.1513], ["Pt", "8d", 0.1773, 0.0532, 0.5844], ["Ga", "4c", 0.375, 0.25, 0.8505]], "relaxed_in": "r²SCAN", "before_relaxation": {"source": "a calculated one from the Alexandria database", "space_group": "Pnma", "cell": {"a": 7.6, "b": 7.128, "c": 5.943}, "sites": [["La", "4c", 0.0282, 0.25, 0.1499], ["Pt", "8d", 0.1796, 0.0526, 0.5837], ["Ga", "4c", 0.378, 0.25, 0.8511]]}}, "notes_on_the_results": {"notes": ["The crystal lies 14 meV per atom above another structure of this formula, one from Alexandria in space group Pnma too but with its atoms arranged differently. That structure has a formation energy of −1.121 eV per atom and 20.8 Å³ per atom, and is listed with 16 atoms in its primitive cell. On its own mesh of k-points, that structure's gap is zero in r²SCAN.", "The relaxed crystal is itself among the listed phases, one built by analogy with a form of LaPd₂Ga.", "No lower state came from starting with parallel or opposed spins."]}, "run_times": {"relaxation_and_ground_state": ["The learned potential PET-MAD, first guess at the structure, which DFT may not use (16 atoms): 13 s on 4 vCPUs (AMD EPYC).", "Our DFT code, r²SCAN single point, 3 runs (16 atoms): from 25 s (108 k-points, light settings) to 43 s (120 k-points, light settings) on 4 vCPUs (Intel Xeon), summing to 97 s.", "Our DFT code, r²SCAN single point, 9 runs: from 10 s (16 atoms, 120 k-points, spin-polarised, light settings) to 64 s (32 atoms, 54 k-points, spin-polarised, light settings) on 16 vCPUs, summing to 4.0 min.", "Our DFT code, r²SCAN relaxation (16 atoms, 120 k-points, 5 steps): 31 s on 16 vCPUs (Intel Xeon).", "Our DFT code, r²SCAN single point with band energies (16 atoms, 160 k-points, bands at 148 k-points): 26 s on 16 vCPUs (Intel Xeon).", "Our DFT code, r²SCAN single point with density of states (16 atoms, 64 k-points, 512-point k-mesh for the density of states): 9 s on 16 vCPUs (AMD EPYC).", "Our DFT code, r²SCAN+SOC single point with density of states (16 atoms, 64 k-points, 512-point k-mesh for the density of states): 83 s on 16 vCPUs (Intel Xeon).", "Together these used 1.8 vCPU-hours."]}}